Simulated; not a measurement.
{"formula": "Cu2WSe4", "space_group": "P-42m", "property": "effective masses", "method": {"name": "r²SCAN+rVV10 without spin–orbit coupling or phonons, as the bare bands' conductivity masses, averaged over each edge's carriers at 300 K", "program": "The DFT code and BoltzTraP2 26.3.1", "known_error": "In our tests against HSE06 with spin–orbit coupling, r²SCAN's mean masses were 8% off for the electrons of 12 semiconductors and 13% off for the holes of nine, which were mostly too light."}, "notes": ["A carrier's mass is the harmonic mean over directions.", "The distance to the next band is the least at one k-point, among the states within 0.1 eV of the edge.", "Spin–orbit coupling on its heavy atoms can change the masses markedly.", "The remaining notes are on the crystal's structure and ground state.", "r²SCAN+rVV10 puts Cu's and Ag's filled d levels too high, so such a compound's gap is typically 0.6 to 1.1 eV too narrow, and can close."], "caution": "The crystal's structure or ground state is in some doubt; see the notes after the results.", "structure": {"cell": {"a": 5.511, "c": 5.514}, "sites": [["Cu", "2e", 0.5, 0, 0], ["W", "1a", 0, 0, 0], ["Se", "4n", 0.2433, 0.2433, 0.2559]], "relaxed_in": "r²SCAN+rVV10", "starting_structure": "a calculated one from the Alexandria database"}, "values": {"electron_mass_mₑ": 0.94, "electron_masses_by_direction_mₑ": {"in the ab plane": 1.2, "along c": 0.67}, "electron_density_of_states_mass_mₑ": 1.5, "effective_density_of_conduction_states_at_300_K_per_cm3": 4.7e+19, "conduction_bottom_at": "X", "distance_to_the_next_conduction_band_eV": 0.6, "hole_mass_mₑ": 1.0, "hole_masses_by_direction_mₑ": {"in the ab plane": 0.81, "along c": 1.9}, "hole_density_of_states_mass_mₑ": 2.5, "effective_density_of_valence_states_at_300_K_per_cm3": 1e+20, "valence_top_at": "A", "distance_to_the_next_valence_band_eV": 0.0}, "ground_state": {"method": "r²SCAN+rVV10", "program": "dft", "energy_above_hull_meV_per_atom": 14, "magnetic_order": "none"}, "notes_on_the_results": {"notes": ["The remaining notes are on the crystal's structure and ground state.", "Another structure of this formula, one from the Materials Project in space group I-42m, lies 8 meV per atom below the crystal."]}, "run_times": {"this_property": ["r²SCAN+rVV10 single point with band energies, 3 runs (7 atoms, 48 k-points): from 12 s (bands at 1 k-point) to 16 s (bands at 45 k-points) on 4 vCPUs (AMD EPYC), summing to 43 s.", "r²SCAN+rVV10 single point with band energies, 4 runs (7 atoms, 48 k-points): from 20 s (bands at 320 k-points) to 25 s (bands at 213 k-points) on 16 vCPUs, summing to 89 s.", "BoltzTraP2, band interpolation and Boltzmann transport (7 atoms, 5 bands, 505 irreducible k-points): 20 s on 4 vCPUs (AMD EPYC).", "Together these used 28 vCPU-minutes."]}}